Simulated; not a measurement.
{"formula": "Au5Zn2", "space_group": "Ibam", "property": "Bader charges", "method": {"name": "r²SCAN, with Bader's analysis of the density", "program": "our DFT code", "known_error": "In our tests on over 100 crystals, our DFT code's and VASP's mean charges of an element differed by 0.01 e in the median, and by about 0.3 e at most, in perchlorates, where our DFT code's match a calculation with all the electrons."}, "notes": ["Sites are numbered by element in the order of the structure's list, and are given only where an element's atoms differ by 0.05 e or more.", "A Bader charge is not an oxidation state: in a salt it's usually smaller, and in an alloy it also counts how the atoms share the space.", "Our own script averages the atoms' charges, and gives any maximum of the density on a bond between two like atoms of a non-metal or metalloid to those atoms.", "Electrons between the atoms, as in an electride, count as an atom's unless the density has a maximum there.", "The values leave out spin–orbit coupling."], "structure": {"cell": {"a": 6.806, "b": 12.554, "c": 5.515}, "sites": [["Au", "4a", 0, 0, 0.25], ["Au", "8g", 0, 0.2309, 0.25], ["Au", "8j", 0.1571, 0.4134, 0], ["Zn", "8j", 0.2269, 0.6223, 0]], "relaxed_in": "r²SCAN", "starting_structure": "a calculated one from the Alexandria database"}, "values": {"mean_charges_e": {"Au": -0.27, "Zn": 0.67}, "charges_of_unlike_sites_e": {"Au1": -0.24, "Au2": -0.3, "Au3": -0.25}, "mean_basin_volumes_Å3": {"Au": 19.2, "Zn": 11.0}}, "ground_state": {"method": "r²SCAN", "program": "our DFT code", "energy_above_hull_meV_per_atom": 19, "magnetic_order": "none"}, "run_times": {"this_property": ["Our DFT code, r²SCAN single point with Bader charges (14 atoms, 432 k-points): 26 s on 16 vCPUs (Intel Xeon)."]}}